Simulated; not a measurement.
{"formula": "Ca2BN2F", "space_group": "Pnma", "property": "surface energy and band edges", "of": {"face": "(2 1 0)", "termination": "N, with F at 0.17 Å beneath it as cut"}, "method": {"name": "r²SCAN on a slab, with HSE06 for the band edges that are marked so", "program": "dft", "known_error": "In our tests on ten faces, ionisation energies were on average 0.4 eV off in HSE06 and 0.8 in r²SCAN, and up to 1.1 and 1.7 too low (MgO), and seven faces' affinities 0.3 and 0.4 eV off on average, and up to 0.9 and 1.2; the surface energy is untested."}, "notes": ["The band edges are the crystal's own, and leave out the face's states in the gap.", "The cut breaks 10.3 Ca–N (2.38 to 2.62 Å) and 3.4 Ca–F (2.34 Å) bonds per nm², for the two new faces together.", "The slab is bare and stoichiometric. A learned potential (PET-OMat) chose its cut and starting positions, from which r²SCAN relaxed it, with its middle held. A reconstruction may have been missed.", "The remaining notes are on the crystal's structure and ground state.", "The gap in r²SCAN is typically 20 to 30% too narrow, by our tests."], "caution": "Some of these results are doubtful; see the notes after them.", "values": {"surface_energy_J_per_m2": 0.68, "ionisation_energy_eV": 4.49, "electron_affinity_eV": 1.05, "ionisation_energy_hse06_eV": 4.96, "electron_affinity_hse06_eV": 0.83, "gap_at_face_eV": 2.95, "filled_surface_states_above_valence_top_eV": 0.15, "empty_surface_states_below_conduction_bottom_eV": 0.35, "tensile_surface_stress_averaged_over_directions_N_per_m": 0.4, "outer_atoms_move_out_from_slab_middle_A": {"N": -0.17}}, "structure": {"cell": {"a": 9.151, "b": 3.649, "c": 9.948}, "sites": [["Ca", "4c", 0.0255, 0.25, 0.1568], ["Ca", "4c", 0.1755, 0.25, 0.5261], ["B", "4c", 0.2355, 0.25, 0.8246], ["N", "4c", 0.1533, 0.25, 0.9368], ["N", "4c", 0.3215, 0.25, 0.7178], ["F", "4c", 0.4593, 0.25, 0.105]], "relaxed_in": "r²SCAN", "starting_structure": "a calculated one from the Materials Project", "slab": {"atoms": 144, "thickness_A": 17.1, "surface_cell": {"a": 9.95, "b": 11.7, "gamma": 90.0}}}, "ground_state": {"method": "r²SCAN", "program": "dft", "energy_above_hull_meV_per_atom": 0, "magnetic_order": "none"}, "notes_on_the_results": {"notes": ["The lowest of the face's empty states lies only 1.40 eV under the vacuum level, and so may reach well outside the face."]}, "run_times": {"this_property": ["The learned potential PET-OMat, first guess at the structure, which DFT may not use (24 atoms): 10 s on 4 vCPUs (AMD EPYC).", "The learned potential PET-OMat, screening and relaxations of candidate slabs, 3 runs (at most 128 atoms): from 3.0 min (1 face) to 8.1 min (14 faces) on 16 vCPUs, summing to 14 min.", "r²SCAN relaxation in a fixed cell, 6 runs (cell with vacuum): from 22 s (48 atoms, 10 k-points, 6 steps) to 1.8 min (144 atoms, 4 k-points, 5 steps) on 16 vCPUs (AMD EPYC), summing to 4.6 min.", "r²SCAN single point, 8 runs (cell with vacuum): from 14 s (48 atoms, 8 k-points) to 73 s (144 atoms, 6 k-points) on 16 vCPUs (AMD EPYC), summing to 4.3 min.", "r²SCAN single point, 4 runs: from 12 s (24 atoms, 54 k-points) to 44 s (48 atoms, 8 k-points, cell with vacuum) on 4 vCPUs, summing to 1.8 min.", "r²SCAN single point with band energies, 3 runs (cell with vacuum): from 60 s (72 atoms, 18 k-points, bands at 21 k-points) to 2.8 min (144 atoms, 6 k-points, bands at 12 k-points) on 16 vCPUs (AMD EPYC), summing to 4.8 min.", "r²SCAN single point with band energies, 2 runs (24 atoms, bands at 1 k-point): 11 s (20 k-points) and 13 s (32 k-points) on 4 vCPUs (AMD EPYC).", "HSE06 single point with band energies (24 atoms, 20 k-points, bands at 1 k-point): 18 s on 16 vCPUs (AMD EPYC).", "HSE06 single point (96 atoms, 4 k-points, cell with vacuum): 51 min on 32 vCPUs (AMD EPYC).", "HSE06 single point, 2 runs (48 atoms, 8 k-points, cell with vacuum): 12 to 15 min each on 16 vCPUs (AMD EPYC).", "Together these used 42 vCPU-hours.", "These runs were for 3 cuts of its faces together."]}}